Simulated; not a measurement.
{"series": "The ions of HfCpX3, in the gas", "what_changes": "the ligand X", "about": "These values are gathered from the members' own records, and the series may have further members that aren't given here. A pair of members is compared in the methods that have both. The methods disagree on it if two put it in opposite orders, each by more than any stated margin, and it's otherwise too close to tell if one is within that margin. Signs are counted likewise. A percentage is null where the mean size is within the margin. Agreement between methods doesn't show that they're right.", "quantities": [{"quantity": "the vertical ionisation energy, in eV", "methods_and_checks": ["Single points in PySCF, in a triple-zeta basis with diffuse functions (quadruple zeta for CCSD(T)), on ωB97X-D3(BJ) structures, with a shared spin–orbit shift and, unless the value is vertical, zero-point energy. A member may never have been made. The check that follows covers only the members that are marked as within it. On 24 measured vertical ionisation energies of transition metals' compounds (d⁰ and d¹⁰ halides and oxides, metallocenes and two carbonyls), ωB97M-V is off by a mean of 0.22 eV (2.3%), which passes the limit of 5% that was set beforehand, as do its trends."], "members": [{"member": "HfCpH3 (X = H)", "ωB97M-V": 9.76, "PBE0-D3(BJ)": 9.5, "r²SCAN-D4": 9.31, "B2GP-PLYP-D3(BJ)": 9.78, "CCSD(T)": 9.81}, {"member": "HfCpMe3 (X = Me)", "ωB97M-V": 9.05, "PBE0-D3(BJ)": 8.59, "r²SCAN-D4": 8.35, "B2GP-PLYP-D3(BJ)": 8.86}, {"member": "HfCpF3 (X = F)", "ωB97M-V": 9.87, "PBE0-D3(BJ)": 9.8, "r²SCAN-D4": 9.66, "B2GP-PLYP-D3(BJ)": 9.9}, {"member": "HfCpCl3 (X = Cl)", "ωB97M-V": 9.82, "PBE0-D3(BJ)": 9.59, "r²SCAN-D4": 9.39, "B2GP-PLYP-D3(BJ)": 9.8}, {"member": "HfCpBr3 (X = Br)", "ωB97M-V": 9.6, "PBE0-D3(BJ)": 9.23, "r²SCAN-D4": 9.03, "B2GP-PLYP-D3(BJ)": 9.49}, {"member": "HfCp(NH2)3 (X = NH2, amido)", "ωB97M-V": 8.6, "PBE0-D3(BJ)": 8.17, "r²SCAN-D4": 7.94, "B2GP-PLYP-D3(BJ)": 8.58}, {"member": "HfCp(NMe2)3 (X = NMe2, dimethylamido)", "ωB97M-V": 7.19, "PBE0-D3(BJ)": 6.8, "r²SCAN-D4": 6.56, "B2GP-PLYP-D3(BJ)": 7.14}, {"member": "HfCp(OH)3 (X = OH, hydroxo)", "ωB97M-V": 9.06, "PBE0-D3(BJ)": 8.91, "r²SCAN-D4": 8.7, "B2GP-PLYP-D3(BJ)": 9.08}, {"member": "HfCp(OMe)3 (X = OMe, methoxo)", "ωB97M-V": 8.84, "PBE0-D3(BJ)": 8.47, "r²SCAN-D4": 8.13, "B2GP-PLYP-D3(BJ)": 8.83}], "agreement": {"margin": 0.05, "all methods": {"on_each_member's_sign": {"agree": 9, "disagree": 0}, "on_each_pair's_order": {"agree": 32, "disagree": 0, "too_close_to_tell": 4}}, "PBE0-D3(BJ) against ωB97M-V": {"on_each_member's_sign": {"agree": 9, "disagree": 0}, "on_each_pair's_order": {"agree": 34, "disagree": 0, "too_close_to_tell": 2}, "mean_difference": -0.303, "mean_absolute_difference_as_percent_of_the_mean_size": 3.3, "mean_absolute_difference_in_changes_between_members_as_percent_of_their_mean_size": 16.9}, "r²SCAN-D4 against ωB97M-V": {"on_each_member's_sign": {"agree": 9, "disagree": 0}, "on_each_pair's_order": {"agree": 34, "disagree": 0, "too_close_to_tell": 2}, "mean_difference": -0.524, "mean_absolute_difference_as_percent_of_the_mean_size": 5.8, "mean_absolute_difference_in_changes_between_members_as_percent_of_their_mean_size": 21.8}, "B2GP-PLYP-D3(BJ) against ωB97M-V": {"on_each_member's_sign": {"agree": 9, "disagree": 0}, "on_each_pair's_order": {"agree": 32, "disagree": 0, "too_close_to_tell": 4}, "mean_difference": -0.0367, "mean_absolute_difference_as_percent_of_the_mean_size": 0.6, "mean_absolute_difference_in_changes_between_members_as_percent_of_their_mean_size": 8.5}}}, {"quantity": "the adiabatic ionisation energy, in eV", "methods_and_checks": ["Single points in PySCF, in a triple-zeta basis with diffuse functions (quadruple zeta for CCSD(T)), on ωB97X-D3(BJ) structures, with a shared spin–orbit shift and, unless the value is vertical, zero-point energy. A member may never have been made. Each ion has the lowest form that any start reached. Other isomers weren't searched for, and may lie lower. The check that follows covers only the members that are marked as within it. On 23 measured adiabatic ionisation energies of transition metals' compounds (small oxides, carbonyls, Cp compounds and three monofluorides), ωB97M-V is off by a mean of 0.22 eV (2.9%), which passes the limit of 5% that was set beforehand, as do its trends."], "members": [{"member": "HfCpH3 (X = H)", "note": "HfCpH3⁺ has 1 new H–H contact at a bonding distance (0.81 Å). So this value isn't comparable with an intact ion's.", "ωB97M-V": 7.98, "PBE0-D3(BJ)": 7.79, "r²SCAN-D4": 7.83, "B2GP-PLYP-D3(BJ)": 7.95, "CCSD(T)": 8.01}, {"member": "HfCpMe3 (X = Me)", "ωB97M-V": 8.4, "PBE0-D3(BJ)": 8.21, "r²SCAN-D4": 8.12, "B2GP-PLYP-D3(BJ)": 8.3}, {"member": "HfCpF3 (X = F)", "ωB97M-V": 9.33, "PBE0-D3(BJ)": 9.27, "r²SCAN-D4": 9.16, "B2GP-PLYP-D3(BJ)": 9.37}, {"member": "HfCpCl3 (X = Cl)", "ωB97M-V": 9.32, "PBE0-D3(BJ)": 9.2, "r²SCAN-D4": 9.06, "B2GP-PLYP-D3(BJ)": 9.34}, {"member": "HfCpBr3 (X = Br)", "ωB97M-V": 9.23, "PBE0-D3(BJ)": 9.02, "r²SCAN-D4": 8.88, "B2GP-PLYP-D3(BJ)": 9.18}, {"member": "HfCp(NH2)3 (X = NH2, amido)", "ωB97M-V": 7.92, "PBE0-D3(BJ)": 7.63, "r²SCAN-D4": 7.54, "B2GP-PLYP-D3(BJ)": 7.85}, {"member": "HfCp(NMe2)3 (X = NMe2, dimethylamido)", "ωB97M-V": 6.76, "PBE0-D3(BJ)": 6.56, "r²SCAN-D4": 6.43, "B2GP-PLYP-D3(BJ)": 6.72}, {"member": "HfCp(OH)3 (X = OH, hydroxo)", "ωB97M-V": 8.26, "PBE0-D3(BJ)": 8.19, "r²SCAN-D4": 8.07, "B2GP-PLYP-D3(BJ)": 8.29}, {"member": "HfCp(OMe)3 (X = OMe, methoxo)", "ωB97M-V": 8.07, "PBE0-D3(BJ)": 7.94, "r²SCAN-D4": 7.77, "B2GP-PLYP-D3(BJ)": 8.05}], "agreement": {"margin": 0.05, "all methods": {"on_each_member's_sign": {"agree": 9, "disagree": 0}, "on_each_pair's_order": {"agree": 33, "disagree": 1, "too_close_to_tell": 2}}, "PBE0-D3(BJ) against ωB97M-V": {"on_each_member's_sign": {"agree": 9, "disagree": 0}, "on_each_pair's_order": {"agree": 34, "disagree": 0, "too_close_to_tell": 2}, "mean_difference": -0.162, "mean_absolute_difference_as_percent_of_the_mean_size": 1.9, "mean_absolute_difference_in_changes_between_members_as_percent_of_their_mean_size": 9.0}, "r²SCAN-D4 against ωB97M-V": {"on_each_member's_sign": {"agree": 9, "disagree": 0}, "on_each_pair's_order": {"agree": 33, "disagree": 1, "too_close_to_tell": 2}, "mean_difference": -0.268, "mean_absolute_difference_as_percent_of_the_mean_size": 3.2, "mean_absolute_difference_in_changes_between_members_as_percent_of_their_mean_size": 10.3}, "B2GP-PLYP-D3(BJ) against ωB97M-V": {"on_each_member's_sign": {"agree": 9, "disagree": 0}, "on_each_pair's_order": {"agree": 34, "disagree": 0, "too_close_to_tell": 2}, "mean_difference": -0.0244, "mean_absolute_difference_as_percent_of_the_mean_size": 0.5, "mean_absolute_difference_in_changes_between_members_as_percent_of_their_mean_size": 5.9}}}, {"quantity": "the adiabatic electron affinity, in eV", "methods_and_checks": ["Single points in PySCF, in a triple-zeta basis with diffuse functions (quadruple zeta for CCSD(T)), on ωB97X-D3(BJ) structures, with a shared spin–orbit shift and, unless the value is vertical, zero-point energy. A member may never have been made. Each ion has the lowest form that any start reached. Other isomers weren't searched for, and may lie lower. The check that follows covers only the members that are marked as within it. On 36 measured adiabatic electron affinities of transition metals' compounds (mostly oxides and carbonyls, with only two halides), ωB97M-V is off by a mean of 0.20 eV (9.8%), which passes the limit of 12% that was set beforehand, as do its trends."], "members": [{"member": "HfCpH3 (X = H)", "ωB97M-V": 0.34, "PBE0-D3(BJ)": 0.4, "r²SCAN-D4": 0.46, "B2GP-PLYP-D3(BJ)": 0.29, "CCSD(T)": 0.36}, {"member": "HfCpMe3 (X = Me)", "note": "In ωB97M-V the anion lies above the neutral and a free electron, so it's at best metastable.", "ωB97M-V": -0.3, "PBE0-D3(BJ)": -0.25, "r²SCAN-D4": -0.2, "B2GP-PLYP-D3(BJ)": -0.31}, {"member": "HfCpF3 (X = F)", "note": "In ωB97M-V the anion lies above the neutral and a free electron, so it's at best metastable.", "ωB97M-V": -0.15, "PBE0-D3(BJ)": -0.11, "r²SCAN-D4": -0.06, "B2GP-PLYP-D3(BJ)": -0.15}, {"member": "HfCpCl3 (X = Cl)", "ωB97M-V": 0.71, "PBE0-D3(BJ)": 0.7, "r²SCAN-D4": 0.71, "B2GP-PLYP-D3(BJ)": 0.61}, {"member": "HfCpBr3 (X = Br)", "ωB97M-V": 0.99, "PBE0-D3(BJ)": 0.95, "r²SCAN-D4": 0.94, "B2GP-PLYP-D3(BJ)": 0.84}, {"member": "HfCp(NH2)3 (X = NH2, amido)", "note": "In ωB97M-V the anion lies above the neutral and a free electron, so it's at best metastable.", "ωB97M-V": -0.84, "PBE0-D3(BJ)": -0.79, "r²SCAN-D4": -0.71, "B2GP-PLYP-D3(BJ)": -0.8}, {"member": "HfCp(NMe2)3 (X = NMe2, dimethylamido)", "note": "The lowest form found of HfCp(NMe2)3⁻ doesn't hold its electron in ωB97M-V."}, {"member": "HfCp(OH)3 (X = OH, hydroxo)", "note": "In ωB97M-V the anion lies above the neutral and a free electron, so it's at best metastable.", "ωB97M-V": -0.81, "PBE0-D3(BJ)": -0.75, "r²SCAN-D4": -0.66, "B2GP-PLYP-D3(BJ)": -0.8}, {"member": "HfCp(OMe)3 (X = OMe, methoxo)", "note": "In ωB97M-V the anion lies above the neutral and a free electron, so it's at best metastable.", "ωB97M-V": -0.82, "PBE0-D3(BJ)": -0.8, "r²SCAN-D4": -0.7, "B2GP-PLYP-D3(BJ)": -0.89}], "agreement": {"margin": 0.05, "all methods": {"on_each_member's_sign": {"agree": 8, "disagree": 0}, "on_each_pair's_order": {"agree": 25, "disagree": 0, "too_close_to_tell": 3}}, "PBE0-D3(BJ) against ωB97M-V": {"on_each_member's_sign": {"agree": 8, "disagree": 0}, "on_each_pair's_order": {"agree": 25, "disagree": 0, "too_close_to_tell": 3}, "mean_difference": 0.0287, "mean_absolute_difference_as_percent_of_the_mean_size": 6.7, "mean_absolute_difference_in_changes_between_members_as_percent_of_their_mean_size": 4.8}, "r²SCAN-D4 against ωB97M-V": {"on_each_member's_sign": {"agree": 8, "disagree": 0}, "on_each_pair's_order": {"agree": 25, "disagree": 0, "too_close_to_tell": 3}, "mean_difference": 0.0825, "mean_absolute_difference_as_percent_of_the_mean_size": 15.3, "mean_absolute_difference_in_changes_between_members_as_percent_of_their_mean_size": 9.0}, "B2GP-PLYP-D3(BJ) against ωB97M-V": {"on_each_member's_sign": {"agree": 8, "disagree": 0}, "on_each_pair's_order": {"agree": 25, "disagree": 0, "too_close_to_tell": 3}, "mean_difference": -0.0413, "mean_absolute_difference_as_percent_of_the_mean_size": 8.7, "mean_absolute_difference_in_changes_between_members_as_percent_of_their_mean_size": 8.9}}}, {"quantity": "the peak of the total cross section for ionisation by electrons, in Å²", "methods_and_checks": ["The binary-encounter-Bethe (BEB) model, on PySCF's Hartree–Fock orbitals with its threshold moved to DFT's ionisation energy, or on G₀W₀'s levels from ωB97X-D3(BJ). Both have core potentials beyond Ne. On 1 measured peak cross section of a transition metal's compound, BEB on Hartree–Fock's levels is off by 0.30 Å² (2.0%), but that is too few to judge."], "members": [{"member": "HfCpH3 (X = H)", "BEB on Hartree–Fock's levels": 15.9, "BEB on G₀W₀'s levels": 17.8}, {"member": "HfCpMe3 (X = Me)", "BEB on Hartree–Fock's levels": 24.6, "BEB on G₀W₀'s levels": 27.3}, {"member": "HfCpF3 (X = F)", "BEB on Hartree–Fock's levels": 15.5, "BEB on G₀W₀'s levels": 17.9}, {"member": "HfCpCl3 (X = Cl)", "BEB on Hartree–Fock's levels": 22.6, "BEB on G₀W₀'s levels": 25.7}, {"member": "HfCpBr3 (X = Br)", "BEB on Hartree–Fock's levels": 25.2, "BEB on G₀W₀'s levels": 28.6}, {"member": "HfCp(NH2)3 (X = NH2, amido)", "BEB on Hartree–Fock's levels": 22.6, "BEB on G₀W₀'s levels": 26.1}, {"member": "HfCp(NMe2)3 (X = NMe2, dimethylamido)", "BEB on Hartree–Fock's levels": 38.2, "BEB on G₀W₀'s levels": 44.2}, {"member": "HfCp(OH)3 (X = OH, hydroxo)", "BEB on Hartree–Fock's levels": 19.4, "BEB on G₀W₀'s levels": 22.6}, {"member": "HfCp(OMe)3 (X = OMe, methoxo)", "BEB on Hartree–Fock's levels": 27.0, "BEB on G₀W₀'s levels": 31.3}], "agreement": {"BEB on G₀W₀'s levels against BEB on Hartree–Fock's levels": {"on_each_member's_sign": {"agree": 9, "disagree": 0}, "on_each_pair's_order": {"agree": 34, "disagree": 1, "too_close_to_tell": 1}, "mean_difference": 3.39, "mean_absolute_difference_as_percent_of_the_mean_size": 14.5, "mean_absolute_difference_in_changes_between_members_as_percent_of_their_mean_size": 17.4}}}, {"quantity": "the mean static electronic polarisability, in Å³", "methods_and_checks": ["ωB97M-V without its VV10 term, in PySCF, with all electrons in x2c-TZVPPall and diffuse functions. The polarisability is the electronic part alone, from the dipole in small static fields. The check that follows covers only the members that are marked as within it. On 16 measured polarisabilities (of hydrides, halides, three metallocenes and OsO4), ωB97M-V is off by a mean of 0.31 Å³ (3.6%), which passes the limit of 6% that was set beforehand, as do its trends."], "members": [{"member": "HfCpH3 (X = H)", "ωB97M-V": 14.3}, {"member": "HfCpMe3 (X = Me)", "ωB97M-V": 19.6}, {"member": "HfCpF3 (X = F)", "ωB97M-V": 12.5}, {"member": "HfCpCl3 (X = Cl)", "ωB97M-V": 19.1}, {"member": "HfCpBr3 (X = Br)", "ωB97M-V": 22.6}, {"member": "HfCp(NH2)3 (X = NH2, amido)", "ωB97M-V": 17.7}, {"member": "HfCp(NMe2)3 (X = NMe2, dimethylamido)", "ωB97M-V": 29.2}, {"member": "HfCp(OH)3 (X = OH, hydroxo)", "ωB97M-V": 15.0}, {"member": "HfCp(OMe)3 (X = OMe, methoxo)", "ωB97M-V": 21.2}]}]}